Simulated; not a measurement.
{"film": "CoAl", "face": "CoAl(110)", "precursor": "CoCp(CO)2", "co_reactants": ["Al(C2H5)3"], "abbreviations": {"CpH": "cyclopentadiene, C5H6", "Cp": "cyclopentadienyl, C5H5"}, "about": "A calculated cycle of thermal atomic layer deposition (ALD), in growth on one face of the film itself, so it says nothing of nucleation on another material. Its values are calculated, and use a measurement only where they say so. The precursor and the process may never have been tried, and volatility wasn't calculated. * marks an adsorbed species, (g) a gas and (s) a solid. Formulas show which atoms are joined, and no multiple bonds.", "caveat": "In rev-vdW-DF2's tests of this slab with Cl, CO and an adatom, a finer k-mesh than the energies' moved an energy of adsorption by up to 0.02 eV (0.8%), a wider cell (where the site was the same) by 0.006 eV (0.3%), and more held layers by 0.04 eV (1.9%), where the percentages are of those energies' mean size. The clean slab has no moment in rev-vdW-DF2, but r²SCAN+rVV10 has a magnetic state that is 41 meV an atom lower, which isn't used.", "series": ["Thermal ALD on CoAl(110) with Al(C2H5)3, in which the metal's precursor changes", "Thermal ALD on CoAl(110) from CoCp(CO)2, in which the co-reactant changes", "Thermal ALD from CoCp(CO)2 and Al(C2H5)3, in which the film or its face changes"], "conditions": "CoCp(CO)2 at 10 Pa for 2 s, then Al(C2H5)3 at 100 Pa for 10 s, each followed by 5 s in vacuum. Single Al(C2H5)3 units are in equilibrium with larger molecules, which are taken to land as such units with no barrier.", "method": {"slab": "The slab was cut from the crystal at rev-vdW-DF2's lattice (a = 2.839 Å), and is 6.2 Å thick, with its lowest 50% of atoms held and Al and Co outermost. It's the face that NiAl and RhAl have lowest in rev-vdW-DF2, and its surface energy is 5% above that of CoAl's own lowest, (210), at the middle of the film's range of chemical potentials.", "dft": "Plane-wave PAW DFT in our DFT code. Each adsorbed fragment and each step was calculated alone on a slab about 11 to 14 Å wide. Learned potentials proposed poses and paths, and rev-vdW-DF2 gave the structures and the adsorbates' harmonic vibrations. r²SCAN+rVV10, optB88-vdW and RPBE are single points on those. optB88-vdW is close kin to rev-vdW-DF2, so their agreement shows little. RPBE has no dispersion, and can leave a molecule unbound on those structures, which acts as a false barrier to its landing, so its kinetics means little for bulky precursors. r²SCAN+rVV10 would make this slab a magnet, so for states with a moment it ran without spin, and rev-vdW-DF2's change with spin was added. ", "network": "The steps were listed by rule: the loss of each ligand, the scissions of small fragments, chosen transfers of H and of ligands, and the ways to volatile products. A step outside that list may be faster. A metal complex or silane that any of our cycles doses is taken only in the pose in which it lands, even where a step makes it on the face. Some have a form that is lower by 0.2 to about 2 eV, so such a step can be far too slow. A larger ligand breaks down only by the one or two routes that a rough search with the learned potential PET-MAD found easiest, and takes H in one order. That choice matters: for one Ru precursor, adding other cycles' carbon fragments cut the growth 7 to 600 times, and the precursor's own deposition thousands of times. The co-reactant by itself runs on all this cycle's steps, which depend on the precursor's ligands, so its own deposit, and whether growth counts as self-limited, can differ greatly between cycles on one face.", "rates": "Harmonic transition-state theory, on the adsorbates' own modes less a saddle's lowest, with those under 50 cm⁻¹ raised to that, and ideal gases with their full entropy. There's no tunnelling, and equivalent paths count once. Diffusion and a molecule's landing in its adsorbed state are assumed to have no barrier. An atom joins or leaves a solid, with no barrier, as a bare adatom. On a flat face a lone one usually lies well above the solid, so the last ligand may leave more easily at a real step or island. A metal atom can also do so with one of the face's O, as at a kink, and in a further run with one halogen. Either can give etching, which may or may not be real. Where DFT's layers of a compound film's own elements, or of Al or Zn, gather into islands, atoms also pass straight between those and the solids, which can speed etching as well as growth, though a step's values are a lone adatom's. Other atoms first have to leave theirs.", "simulation": "Our own mean-field rate equations, with 15 sites a nm² and nothing fitted to measurements, ran from the clean face for up to 100 cycles. Residues can go on building up for thousands, so even a growth that isn't marked as still changing may later fall, or stop. By-products never return, one with a metal, Si or B but no C or H leaves no faster than its vapour pressure in that functional allows (where it isn't also a reactant, and the calculated solids and 100 Pa of O2 can make it up; RPBE's is often many powers of ten above the others', and can give false etching), and the face keeps its structure. In a cycle, residues stay on top and block the face, and a solid that their chemical potentials favour is only noted. The precursor was also run by itself, on the steps that all its cycles on this face share, and once more with its metal's carbides, nitrides, oxides and phosphides free to grow and one atomic layer of the film within reach. Any carbon of its own can also become graphite, with no barrier, in a third such run, and in no other. In those three its own O, and its N except on a nitride, are crowded as its other fragments are. No other solid has a surface of its own, so the model can miss the growth of an oxide that ends a real window. The cycles ended sooner only where they repeated exactly, or were very slow to integrate. Any others are marked as still changing if their deposit varied by over 5% plus 0.005 atoms a nm² in the last 30, unless they swing. A swing's mean can depend on the time steps. The metal and each calculated compound of the film's two elements can grow, with no barrier to nucleation or to mixing, though a bare metal atom reaches a compound only through its pure solid, and one atomic layer of the earlier film can react in each cycle, or in the whole of a reactant's run by itself. Many windows rest on that depth. Bare foreign adatoms that are under 1e-20 a site name no solid, unless the face also holds islands of them, or bare carbon chains.", "crowding": "A fragment's binding weakens as in DFT's layers of it, or of one with the same two or more atoms other than H, and steeply beyond the densest, which a small cell can make too sharp for a large ligand. Any other, and NH3, is raised by the layer's spreading pressure times its van der Waals footprint, and if it's volatile by at most its binding. Any attraction in DFT's layers is left out, unless single atoms gather into islands. A gas with a calculated vapour pressure counts as volatile above 1e-4 Pa, a sharp switch that can itself start or stop the growth. Only this cycle's own layers lend their curves, so another cycle on this face may crowd the same fragment differently. A molecule that may lie on top of the layer takes almost no room, so one that evaporates slowly can pile up past a layer. A metal complex's saddle is raised as its reactants are, and any other by the mean of its two sides. There are no hydrogen bonds between unlike species, so NH3 and H2O are hindered too much. In 5678 of our rev-vdW-DF2 calculations of a fragment or a saddle in a layer of another, made after this rule was chosen, the mean rise was 0.52 eV, and 0.80 eV by this rule, whose mean error was 0.50 eV (77% of the rises' mean size). 40% of those layers were of O, CO, Cl or F, and 75% on pure metals. A full layer can jam, since a step's products need their whole size in it, which can give a false lack of growth. Growth can be very sensitive to those sizes: making one residue 7% smaller cut one cycle's a hundredfold, and giving fragments that differ only in H their own sizes, in place of one, moved some onsets by over 200 K, in several functionals alike. The model also assumes that H crowds only H, that bare metal atoms crowd only each other, that a co-reactant's own O, N, halogen, Si, B, Al or Zn species crowd only each other (but for O beside a halide or oxide precursor), and that all the rest crowd each other. In DFT's layers those groups do crowd each other. The assumption stands in for a real layer's defects and for reactions on top of it, so the groups' amounts can add up to more than a real face holds. One further run has a single group. Where a layer was calculated in two cells, and its lone fragment binds more strongly in the wider one than in the narrower, that gain counts as part of the crowding here, also for the fragments that take its curve, and so isn't in the printed steps."}, "checks_against_measurements": ["This model missed our pass mark against published processes (70% of each outcome right, and temperatures within 50 K, better than guessing their median and 75% in order). So did an earlier version, whose cases guided its changes. It ran at its own doses, on flat faces, and is fitted to no case, but wasn't built blind to any. Growth counted, self-limited or not, at any temperature that the paper tried, unless one foreign solid stayed favoured. The figures are rev-vdW-DF2's. Its new cases are too few for a pass. Of 6 processes that grew the metal, it grew it in 3, but all of those are just old cases with one more dose. In 6 that grew an oxide or a nitride, it grew no metal, but nothing else either. For 7 precursors, its temperatures of decomposition were a mean 219 K from the published ones (42% of the absolute temperature; +162 K with its sign), or 120 K (23%; +40 K) if their carbon can become graphite, against 85 K for guessing their median. Many of the published ones are only upper bounds, and one is disputed. On the old cases, which are no test of the changes, it grew the metal in 19 of the 24 that did (RPBE in 4, and rev-vdW-DF2 in 2 if every adsorbate crowds every other), and wrongly in 3 of the 11 that didn't. It was off by 78 K (16%; +58 K) in 18 lowest reported temperatures of growth, against 47 K for guessing, and by 267 K (50%; +255 K) in 8 of decomposition, or 126 K (24%; +37 K) with graphite, against 86 K. Temperatures outside 50 to 650 °C count as those ends, and without graphite 9 of the 15 precursors didn't decompose below 650 °C. Most of the processes that grew the metal burn the ligands of Ru, Rh or Ir, and none confirms the model's growth from a chloride, or of a silicide or an aluminide.", "Against the tabulated enthalpies of 26 whole reactions of 12 precursors (halides, carbonyls and RuO₄), for each molecule of precursor, the mean absolute error was 1.57 eV (47% of the mean size) in rev-vdW-DF2, 1.59 (47%) in r²SCAN+rVV10, 1.94 (57%) in optB88-vdW and 1.76 (52%) in RPBE. Every one was too far uphill in every method, so the methods' spread doesn't show this error. VASP repeated three of them in all but RPBE, and was a further 0.05 to 0.36 eV uphill (2% to 13% of the error). In rev-vdW-DF2, 93 differences between them of over 0.3 eV (5.1 on average) were 15% off, and 95% had the right sign. So rev-vdW-DF2 missed our pass mark (0.5 eV and 15%). For 3 that burn two precursors' ligands, the mean absolute error was 5.53 eV (8.9% of the mean size) in rev-vdW-DF2, 4.46 (7.1%) in r²SCAN+rVV10, 5.67 (9.1%) in optB88-vdW and 4.88 (7.8%) in RPBE. So rev-vdW-DF2 missed our pass mark (the same).", "Against 15 barriers of small molecules on Ru, Rh, Ir and NiAl, derived from measurements (three are those of functionals that match molecular beams, one of them RPBE), the mean absolute error was 0.41 eV (46% of the mean size) in rev-vdW-DF2, 0.50 (55%) in r²SCAN+rVV10, 0.35 (39%) in optB88-vdW and 0.16 (18%) in RPBE. On average rev-vdW-DF2 put the 7 from the gas 0.56 eV (77%) too low, the 5 splittings on the surface 0.29 eV (31%) too low and the 3 recombinations 0.28 eV (22%) too high. In rev-vdW-DF2, 29 differences between them of over 0.2 eV (0.87 on average) were 58% off, and 86% had the right sign. So rev-vdW-DF2 missed our pass mark (0.2 eV and 25%, with differences under 50% off and 85% right in sign). RPBE met it. Trends between faces are barely tested. No measured case had a halogen, a precursor or a large ligand, or was on Mo or a silicide.", "Against 9 binding energies of H, O and small molecules on Ru, Rh and Ir, derived from measurements, the mean absolute error was 0.33 eV (29% of the mean size) in rev-vdW-DF2, 0.49 (43%) in r²SCAN+rVV10, 0.33 (29%) in optB88-vdW and 0.29 (25%) in RPBE. In rev-vdW-DF2, all of them were too strong. RPBE's error is mostly that of NH₃ and two alkanes, which it binds too weakly or not at all. In rev-vdW-DF2, 7 differences between them of over 0.2 eV (0.61 on average) were 25% off, and 100% had the right sign. So rev-vdW-DF2 missed our pass mark (0.2 eV and 25%, with differences under 50% off and 85% right in sign). Trends between faces are barely tested. No measured case had a halogen, a precursor or a large ligand, or was on Mo or a compound."], "this_network": {"fragments": 69, "steps": {"with a saddle": 92, "with no saddle on their lowest proposed path": 4, "with an estimated top": 2}, "layers": 15}, "how_steps_are_given": "Each functional's list is the reaction energy and the barrier (electronic, in eV), and log10 of the rate constant per second at 200, 300 and 400 °C. All are for the bare face, and count from reactants that lie apart, so crowding changes them. A rate is the constant times each reactant's coverage, and a landing's is for one site at its dose's pressure. The bonds and the prefactor are rev-vdW-DF2's, and the prefactor goes with the electronic barrier at 300 °C. The lists of fastest steps rank only scissions, chosen transfers and desorption, and not additions or most other reverse steps, which may be faster.", "cycle": {"simulation": "rev-vdW-DF2's at 400 °C", "outcome": "no growth of CoAl, with solid C favoured", "route": "A closed route for one unit of film, which doesn't run at any useful rate. It's pieced together from the commonest steps in any of that simulation's cycles, with a preference for taking up a co-reactant and for ordinary by-products.", "net": {"reaction": "CoCp(CO)2(g) + 2 Al(C2H5)3(g) → CoAl(s) + AlCp(g) + 4 C2H4(g) + 2 C2H6(g) + 2 CO(g) + H2(g)", "electronic energy, and free energy at 200, 300 and 400 °C with each gas at 1 bar, in eV": {"rev-vdW-DF2": [3.3, -1.51, -2.4, -3.28], "r²SCAN+rVV10": [3.9, -0.91, -1.8, -2.67], "optB88-vdW": [3.35, -1.45, -2.35, -3.22], "RPBE": [2.52, -2.29, -3.18, -4.05]}, "agreement": "The functionals agree on the sign at 300 °C, where they differ by up to 1.38 eV, or 57% of its mean size.", "by_other_methods": {"about": "Enthalpy at 298 K, partly from measurement. The gases and the solid's free atoms are in each method, in Gaussians, with rev-vdW-DF2's vibrations. The atoms condense by their elements' measured enthalpies of sublimation (CRC Handbook, 2000), and a compound forms from its elements in rev-vdW-DF2. It has no spin–orbit coupling, whose lowering of a heavy atom would put deposition further downhill. No rate or simulation uses it. Against the tabulated enthalpies of 12 reductions of gaseous halides and oxides by H₂, the mean absolute error was 0.46 eV (20% of the mean size) in ωB97M-V, 0.55 (23%) in ωB97M(2) and 0.35 (15%) in CCSD(T). So ωB97M-V missed our pass mark (0.5 eV and 15%). On the 26 reactions by which the slabs' methods were checked, the mean absolute error was 0.72 eV (21% of the mean size) in ωB97M-V, 0.85 (25%) in ωB97M(2) and 0.32 (9.4%) in CCSD(T). On the 3 that burn ligands, the mean absolute error was 1.68 eV (2.7% of the mean size) in ωB97M-V, 1.68 (2.7%) in ωB97M(2) and 0.32 (2.1%) in CCSD(T) (on the 1 that gave a value). No scored case had Rh or Ir. The double hybrid ωB97M(2) can break down on Ni and Co complexes: it gives 4.0 eV for Ni(CO)4 → Ni + 4 CO, over twice CCSD(T)'s 1.9. No scored case had Co.", "enthalpy_at_25_°C_eV": {"ωB97M-V": 1.33, "ωB97M(2)": 4.35}}}, "doses": [{"dose": "CoCp(CO)2", "sum": "CoAl(s) + CoCp(CO)2(g) → 2 Co(s) + Al(Cp)* + 2 CO(g)", "steps": [{"step": "CoCp(CO)2(g) → CoCp(CO)2*", "rev-vdW-DF2": [-2.89, 0.0, 3.8, 3.7, 3.7], "r²SCAN+rVV10": [-3.22, 0.0, 3.8, 3.7, 3.7], "optB88-vdW": [-2.83, 0.0, 3.8, 3.7, 3.7], "RPBE": [-1.26, 0.0, 3.8, 3.7, 3.7]}, {"step": "CoCp(CO)2* → CoCp(CO)* + CO*", "rev-vdW-DF2": [-0.75, 0.03, 11.9, 11.9, 12.0], "r²SCAN+rVV10": [-0.96, 0.0, 12.3, 12.2, 12.2], "optB88-vdW": [-0.72, 0.02, 12.0, 12.0, 12.1], "RPBE": [-0.81, 0.04, 11.8, 11.9, 11.9], "bonds_at_the_saddle": "Co–C 2.32 Å", "log10_prefactor": 12.2}, {"step": "CoCp(CO)* → Co(Cp)* + CO*", "rev-vdW-DF2": [-0.31, 0.22, 11.0, 11.5, 11.8], "r²SCAN+rVV10": [-0.21, 0.28, 10.3, 10.9, 11.3], "optB88-vdW": [-0.36, 0.17, 11.5, 11.8, 12.1], "RPBE": [-0.76, 0.0, 13.0, 13.1, 13.1], "bonds_at_the_saddle": "Co–C 2.48 Å", "log10_prefactor": 13.4}, {"step": "Co(Cp)* → Co* + (Cp)*", "note": "Its top is the highest of several saddles.", "rev-vdW-DF2": [0.71, 1.34, -1.1, 1.3, 2.9], "r²SCAN+rVV10": [-2.6, 0.0, 1.8], "optB88-vdW": [0.83, 1.39, -1.6, 0.9, 2.6], "RPBE": [1.63, -4.1, -1.2, 0.8], "bonds_at_the_saddle": "Co–C 2.05 Å", "log10_prefactor": 13.1}, {"step": "CO* → CO(g)", "times": "2", "rev-vdW-DF2": [2.3, 2.3, -7.9, -3.8, -0.9], "r²SCAN+rVV10": [2.53, 2.53, -10.3, -5.8, -2.6], "optB88-vdW": [2.23, 2.23, -7.1, -3.2, -0.4], "RPBE": [1.9, 1.9, -3.6, -0.3, 2.1], "log10_prefactor": 16.4}, {"step": "Co* → Co(s)", "note": "r²SCAN+rVV10's energy is left out, since the adatom's borrowed change with spin wouldn't cancel against the solid's own. That functional's simulation still uses it.", "reaction_energy_eV": {"rev-vdW-DF2": -0.96, "optB88-vdW": -0.91, "RPBE": -0.7}}, {"step": "CoAl(s) → Co(s) + Al*", "reaction_energy_eV": {"rev-vdW-DF2": 0.65, "r²SCAN+rVV10": 0.53, "optB88-vdW": 0.62, "RPBE": 0.77}}, {"step": "Al* + (Cp)* → Al(Cp)*", "rev-vdW-DF2": [-0.36, 0.61, 7.0, 8.1, 8.9], "r²SCAN+rVV10": [-0.35, 0.75, 5.6, 7.0, 7.9], "optB88-vdW": [-0.53, 0.49, 8.3, 9.2, 9.8], "RPBE": [-1.15, 0.39, 9.3, 10.1, 10.6], "bonds_at_the_saddle": "Al–C 2.56 Å", "log10_prefactor": 13.5}]}, {"dose": "Al(C2H5)3", "sum": "2 Co(s) + 2 Al(C2H5)3(g) + Al(Cp)* → 2 CoAl(s) + AlCp(g) + 4 C2H4(g) + 2 C2H6(g) + H2(g)", "steps": [{"step": "Al(C2H5)3(g) → Al(C2H5)3*", "times": "2", "rev-vdW-DF2": [-1.7, 0.0, 4.9, 4.8, 4.8], "r²SCAN+rVV10": [-1.89, 0.0, 4.9, 4.8, 4.8], "optB88-vdW": [-1.68, 0.0, 4.9, 4.8, 4.8], "RPBE": [-0.24, 0.0, 1.4, 1.2, 1.0]}, {"step": "Al(C2H5)3* → Al(C2H5)2* + C2H5*", "times": "2", "note": "Its lowest proposed path had no saddle. Any further barrier is the height of a pose on that path over the lowest one.", "rev-vdW-DF2": [-0.58, 0.0, 13.0, 12.8, 12.7], "r²SCAN+rVV10": [-0.84, 0.0, 13.0, 13.1, 13.1], "optB88-vdW": [-0.42, 0.05, 12.5, 12.4, 12.4], "RPBE": [-0.45, 0.28, 10.0, 10.4, 10.7], "log10_prefactor": 12.8}, {"step": "Al(Cp)* → AlCp(g)", "rev-vdW-DF2": [3.0, 3.0, -14.8, -9.4, -5.7], "r²SCAN+rVV10": [3.49, 3.49, -20.1, -13.8, -9.4], "optB88-vdW": [2.94, 2.94, -14.2, -8.9, -5.3], "RPBE": [2.31, 2.31, -7.5, -3.4, -0.5], "log10_prefactor": 17.0}, {"step": "Al(C2H5)2* → Al(C2H5)* + C2H5*", "times": "2", "rev-vdW-DF2": [-0.44, 0.01, 12.4, 12.4, 12.4], "r²SCAN+rVV10": [-0.52, 0.02, 12.3, 12.3, 12.3], "optB88-vdW": [-0.36, 0.02, 12.3, 12.3, 12.4], "RPBE": [-0.45, 0.03, 12.2, 12.2, 12.3], "bonds_at_the_saddle": "Al–C 2.40 Å", "log10_prefactor": 12.5}, {"step": "C2H5* → C2H4* + H*", "times": "4", "rev-vdW-DF2": [-0.72, 0.17, 11.3, 11.5, 11.6], "r²SCAN+rVV10": [-0.82, 0.14, 11.6, 11.7, 11.8], "optB88-vdW": [-0.62, 0.28, 10.2, 10.5, 10.8], "RPBE": [-0.54, 0.32, 9.7, 10.1, 10.4], "bonds_at_the_saddle": "C–H 1.44 Å", "log10_prefactor": 13.0}, {"step": "Al(C2H5)* + H* → Al* + C2H6*", "times": "2", "rev-vdW-DF2": [0.86, 1.88, -7.2, -3.7, -1.3], "r²SCAN+rVV10": [1.03, 1.95, -8.0, -4.4, -1.8], "optB88-vdW": [0.8, 1.92, -7.6, -4.0, -1.5], "RPBE": [0.89, 2.03, -8.8, -5.0, -2.3], "bonds_at_the_saddle": "Al–C 2.18 Å, C–H 1.46 Å", "log10_prefactor": 12.8}, {"step": "C2H4* → C2H4(g)", "times": "4", "rev-vdW-DF2": [1.4, 1.4, 2.4, 5.0, 6.7], "r²SCAN+rVV10": [1.69, 1.69, -0.7, 2.4, 4.5], "optB88-vdW": [1.25, 1.25, 4.0, 6.3, 7.8], "RPBE": [0.61, 0.61, 10.8, 11.9, 12.6], "log10_prefactor": 17.2}, {"step": "C2H6* → C2H6(g)", "times": "2", "rev-vdW-DF2": [0.22, 0.22, 11.9, 12.1, 12.2], "r²SCAN+rVV10": [0.25, 0.25, 11.6, 11.9, 12.0], "optB88-vdW": [0.27, 0.27, 11.3, 11.7, 11.9], "RPBE": [-0.13, 0.0, 13.0, 13.1, 13.1], "log10_prefactor": 14.1}, {"step": "Co(s) + Al* → CoAl(s)", "times": "2", "reaction_energy_eV": {"rev-vdW-DF2": -0.65, "r²SCAN+rVV10": -0.53, "optB88-vdW": -0.62, "RPBE": -0.77}}, {"step": "2 H* → H2*, with no saddle by assumption", "note": "Many starts of H2* fell apart as they relaxed on the learned potential PET-MAD, so the simulation lets it split and rejoin with no saddle, beside any path that has one. DFT didn't test that.", "reaction_energy_eV": {"rev-vdW-DF2": 1.43, "r²SCAN+rVV10": 1.67, "optB88-vdW": 1.3, "RPBE": 1.2}}, {"step": "H2* → H2(g)", "rev-vdW-DF2": [0.04, 0.04, 11.6, 11.5, 11.4], "r²SCAN+rVV10": [0.04, 0.04, 11.7, 11.6, 11.5], "optB88-vdW": [0.05, 0.05, 11.5, 11.4, 11.3], "RPBE": [0.0, 0.0, 12.1, 11.9, 11.8], "log10_prefactor": 11.9}]}]}, "competing_reactions": {"fastest_steps_of_each_reactant_and_ligand": {"CoCp(CO)2*": [{"step": "CoCp(CO)2* → Co(cyclo[CCHCHCHCH])(CO)2* + H*", "rev-vdW-DF2": [-0.42, 0.25, 12.1, 12.2, 12.3], "r²SCAN+rVV10": [-0.61, 0.08, 13.0, 13.1, 13.1], "optB88-vdW": [-0.24, 0.45, 10.0, 10.4, 10.8], "RPBE": [-0.07, 0.6, 8.3, 9.1, 9.6], "bonds_at_the_saddle": "C–H 1.53 Å", "log10_prefactor": 14.4}, {"step": "CoCp(CO)2* → CoCp(CO)* + CO*", "values": "as above"}, {"step": "CoCp(CO)2* → Co(CO)2* + (Cp)*", "note": "Its top is the highest of several saddles. In DFT further bonds parted beyond its top.", "rev-vdW-DF2": [0.04, 0.75, 5.2, 6.5, 7.4], "r²SCAN+rVV10": [0.0, 0.72, 5.6, 6.8, 7.6], "optB88-vdW": [0.19, 4.2, 5.7, 6.7], "RPBE": [0.23, 2.8, 4.5, 5.7], "bonds_at_the_saddle": "Co–C 4.26 Å", "log10_prefactor": 13.1}, {"step": "CoCp(CO)2* → CoCp(CO)2(g)", "rev-vdW-DF2": [2.89, 2.89, -11.8, -6.5, -2.9], "r²SCAN+rVV10": [3.22, 3.22, -15.3, -9.4, -5.3], "optB88-vdW": [2.83, 2.83, -11.1, -6.0, -2.4], "RPBE": [1.26, 1.26, 5.6, 7.8, 9.3], "log10_prefactor": 18.9}], "Al(C2H5)3*": [{"step": "Al(C2H5)3* → Al(C2H5)2* + C2H5*", "values": "as above"}, {"step": "Al(C2H5)3* → Al(C2H5)3(g)", "rev-vdW-DF2": [1.7, 1.7, 1.0, 4.0, 6.1], "r²SCAN+rVV10": [1.89, 1.89, -1.1, 2.3, 4.6], "optB88-vdW": [1.68, 1.68, 1.2, 4.2, 6.2], "RPBE": [0.24, 0.24, 13.0, 13.1, 13.1], "log10_prefactor": 18.9}], "(Cp)*": [{"step": "(Cp)* → cyclo[CCHCHCHCH]* + H*", "rev-vdW-DF2": [0.2, 0.78, 6.6, 7.9, 8.8], "r²SCAN+rVV10": [0.3, 0.87, 5.7, 7.1, 8.1], "optB88-vdW": [0.15, 0.74, 7.0, 8.2, 9.1], "RPBE": [0.2, 0.66, 7.9, 8.9, 9.7], "bonds_at_the_saddle": "C–H 1.69 Å", "log10_prefactor": 14.7}], "CO*": [{"step": "CO* → CO(g)", "values": "as above"}, {"step": "CO* → C* + O*", "rev-vdW-DF2": [0.25, 1.95, -8.1, -4.6, -2.2], "r²SCAN+rVV10": [0.12, 2.02, -9.0, -5.3, -2.8], "optB88-vdW": [0.19, 1.94, -8.1, -4.6, -2.2], "RPBE": [0.82, 2.34, -12.3, -8.1, -5.1], "bonds_at_the_saddle": "C–O 1.75 Å", "log10_prefactor": 12.5}], "C2H5*": [{"step": "C2H5* → C2H4* + H*", "values": "as above"}, {"step": "C2H5* → CH3CH* + H*", "rev-vdW-DF2": [-0.45, 0.26, 11.0, 11.4, 11.6], "r²SCAN+rVV10": [-0.55, 0.31, 10.5, 11.0, 11.3], "optB88-vdW": [-0.34, 0.3, 10.6, 11.0, 11.3], "RPBE": [-0.37, 0.3, 10.7, 11.1, 11.4], "bonds_at_the_saddle": "C–H 1.65 Å", "log10_prefactor": 13.7}, {"step": "C2H5* → CH2* + CH3*", "rev-vdW-DF2": [0.01, 1.11, 1.3, 3.4, 4.8], "r²SCAN+rVV10": [-0.18, 1.2, 0.4, 2.6, 4.1], "optB88-vdW": [0.13, 1.13, 1.1, 3.2, 4.6], "RPBE": [0.19, 1.2, 0.4, 2.6, 4.1], "bonds_at_the_saddle": "C–C 2.01 Å", "log10_prefactor": 13.1}]}, "the_precursor_alone": {"about": "One dose and purge of the precursor on the clean face at 400 °C, in rev-vdW-DF2's simulation.", "gases_given_off_less_taken_up_per_nm2": {"CO(g)": 8.9, "H2(g)": 6.6, "CoCp(CO)2(g)": -4.4}, "left_on_each_nm2": {"CCHCHCC*": 4.4, "Co*": 0.3}, "one_of_its_routes": "CoCp(CO)2(g) → Co(s) + CCHCHCC* + 2 CO(g) + 3/2 H2(g)", "steps": [{"step": "CoCp(CO)2(g) → CoCp(CO)2*", "values": "as above"}, {"step": "CoCp(CO)2* → CoCp(CO)* + CO*", "values": "as above"}, {"step": "CoCp(CO)* → Co(Cp)* + CO*", "values": "as above"}, {"step": "Co(Cp)* → Co(cyclo[CCHCHCHCH])* + H*", "rev-vdW-DF2": [0.32, 1.04, 2.7, 4.3, 5.5], "r²SCAN+rVV10": [0.18, 1.01, 3.0, 4.6, 5.7], "optB88-vdW": [0.46, 1.2, 0.9, 2.9, 4.3], "RPBE": [0.63, 1.37, -0.8, 1.5, 3.0], "bonds_at_the_saddle": "C–H 1.55 Å", "log10_prefactor": 13.5}, {"step": "Co(cyclo[CCHCHCHCH])* → Co* + cyclo[CCHCHCHCH]*", "rev-vdW-DF2": [0.59, 0.78, 5.4, 6.8, 7.7], "r²SCAN+rVV10": [1.8, 3.8, 5.2], "optB88-vdW": [0.52, 0.71, 6.2, 7.4, 8.3], "RPBE": [0.69, 0.83, 4.8, 6.3, 7.4], "bonds_at_the_saddle": "Co–C 2.81 Å", "log10_prefactor": 13.6}, {"step": "cyclo[CCHCHCHCH]* → cyclo[CCCHCHCH]* + H*", "rev-vdW-DF2": [-0.44, 0.43, 9.9, 10.5, 10.9], "r²SCAN+rVV10": [-0.65, 0.28, 11.4, 11.8, 12.0], "optB88-vdW": [-0.42, 0.46, 9.5, 10.2, 10.7], "RPBE": [-0.54, 0.31, 11.1, 11.5, 11.8], "bonds_at_the_saddle": "C–H 1.50 Å", "log10_prefactor": 14.3}, {"step": "cyclo[CCCHCHCH]* → CCHCHCHC*", "rev-vdW-DF2": [-1.17, 0.49, 8.0, 8.8, 9.5], "r²SCAN+rVV10": [-1.2, 0.56, 7.2, 8.2, 8.9], "optB88-vdW": [0.48, 8.1, 8.9, 9.5], "RPBE": [-1.21, 0.55, 7.4, 8.3, 9.0], "bonds_at_the_saddle": "C–C 2.10 Å", "log10_prefactor": 13.2}, {"step": "CCHCHCHC* → CCHCHCC* + H*", "rev-vdW-DF2": [0.36, 1.83, -4.7, -1.6, 0.6], "r²SCAN+rVV10": [0.25, 1.78, -4.2, -1.1, 1.0], "optB88-vdW": [0.44, 1.93, -5.7, -2.4, -0.1], "RPBE": [0.56, 2.08, -7.3, -3.7, -1.2], "bonds_at_the_saddle": "C–H 1.55 Å", "log10_prefactor": 14.5}, {"step": "CO* → CO(g)", "times": "2", "values": "as above"}, {"step": "2 H* → H2*, with no saddle by assumption", "times": "3/2", "values": "as above"}, {"step": "H2* → H2(g)", "times": "3/2", "values": "as above"}, {"step": "Co* → Co(s)", "values": "as above"}]}, "by_thermodynamics": {"about": "Each reactant's most favourable overall reaction by itself or with the film, whatever its rate, among the calculated solids and this network's gases, by rev-vdW-DF2's free energy at 300 °C.", "CoCp(CO)2": {"reaction": "4/3 CoAl(s) + CoCp(CO)2(g) → 2/3 Al2O3(s) + 7/3 Co(s) + 23/4 C(s) + 5/4 CH4(g)", "electronic energy, and free energy at 200, 300 and 400 °C with each gas at 1 bar, in eV": {"rev-vdW-DF2": [-8.32, -7.83, -7.73, -7.62], "r²SCAN+rVV10": [-9.39, -8.9, -8.8, -8.69], "optB88-vdW": [-8.74, -8.26, -8.15, -8.04], "RPBE": [-6.09, -5.61, -5.51, -5.4]}, "agreement": "The functionals agree on the sign at 300 °C, where they differ by up to 3.29 eV, or 44% of its mean size."}, "Al(C2H5)3": {"reaction": "Al(C2H5)3(g) → 1/4 Al4C3(s) + 3/2 C(s) + 15/4 CH4(g)", "electronic energy, and free energy at 200, 300 and 400 °C with each gas at 1 bar, in eV": {"rev-vdW-DF2": [-2.5, -4.0, -4.27, -4.53], "r²SCAN+rVV10": [-2.67, -4.17, -4.44, -4.7], "optB88-vdW": [-2.47, -3.97, -4.24, -4.5], "RPBE": [-2.22, -3.72, -3.99, -4.25]}, "agreement": "The functionals agree on the sign at 300 °C, where they differ by up to 0.45 eV, or 11% of its mean size."}}, "decomposition_in_the_gas": {"method": "Single points in Gaussian bases in our DFT code, on PBE0-D3(BJ) structures, for the single steps that a search with the learned potential OrbMol-v2 found likeliest. Saddles have transition-state theory's rates, and bonds that break without one a ceiling, from rejoining at every collision. The rates are for 10 Pa of the vapour in 100 Pa of N2, and are forward ones alone, so less is lost where the products rejoin. Surfaces, chains and routes of several steps aren't counted, and can be far faster. Against 5 measured rates of silanes' and aluminium alkyls' eliminations at high pressure, the rates were off by a mean factor of 18.1 in ωB97M-V, 19.8 in PBE0-D3(BJ) and 86.0 in r²SCAN-D4. As free-energy barriers, in ωB97M-V, 8 differences between them of over 0.2 eV (0.68 on average) were 29% off, and 100% had the right sign. So ωB97M-V missed our pass mark (tenfold, with differences under 50% off and 85% right in sign). No transition metal's rate was checked, nor the slowing at low pressure. These rates aren't in the simulation.", "CoCp(CO)2": {"fastest_at_400_°C": "CoCp(CO)2 → CoCp(CO) + CO", "doubts": ["Some of these results are doubtful; see the notes after them."], "log10 of a ceiling on the calculated channels' forward rate per second at 200, 300 and 400 °C": {"ωB97M-V": [4.1, 5.4, 6.0], "PBE0-D3(BJ)": [2.8, 4.5, 5.5], "r²SCAN-D4": [-2.6, 1.0, 3.4], "ωB97M(2)": [-14.5, -8.8, -4.8], "CCSD(T)": [-1.1, 2.2, 4.2]}, "notes_on_the_results": {"doubts": ["The fastest channel, CoCp(CO)2 → CoCp(CO) + CO, needs a change of spin, so its real rate may be lower by many powers of ten.", "ωB97M-V's energy of CoCp(CO)2 → CoCp(CO) + CO is 66 kJ/mol below CCSD(T)'s 187 (both electronic), so the main value is unsure.", "The energy of CoCp(CO)2 → CoCp(CO) + CO by ωB97M(2) lies 108 kJ/mol outside the other functionals' 121 to 201 (all electronic). Either side may be wrong."]}}, "Al(C2H5)3": {"fastest_at_400_°C": "Al(C2H5)3 → AlH(C2H5)2 + C2H4", "log10 of the calculated channels' forward rate per second at 200, 300 and 400 °C": {"ωB97M-V": [-1.5, 1.0, 2.8], "PBE0-D3(BJ)": [-0.8, 1.6, 3.3], "r²SCAN-D4": [0.5, 2.6, 4.2], "ωB97M(2)": [-2.0, 0.6, 2.4], "CCSD(T)": [-1.8, 0.8, 2.6]}}}}, "simulated_growth": {"about": "Simulated every 25 °C. Growth is the metal's atoms a nm² in the last cycle, and counts from 0.15. It's unlimited, as in chemical vapour deposition, if it's over 30 or if a dose of the precursor by itself still deposits over a quarter as much after 200 to 1,900 s of it, on the shared steps, which lack any traps or routes that this cycle's add. That deposit may then still be changing, by tenfold or more. What one reactant deposits otherwise is named at about that share, and etching is a net loss of the metal. Such rates assume an endless supply of gas. Self-limited growth needn't be saturated, since the cycle may clear the residues that stop a reactant by itself. A window is where growth is self-limited, the metal's share of the deposit is within 9 at.% of the film's, the precursor doesn't go on depositing with its residues, and no foreign solid is named. One is named only if it's favoured at the end of every dose (in unlimited growth, of the precursor's), among the elements and the incomplete set of compounds, nearly all binary, that were calculated. The face also has to hold over one atom a nm² of each of its foreign elements, even if only in whole ligands, so a solid may be favoured within a window too. Of several, the one that gains most for each of its atoms is named, though another may be more stable. All four functionals put every checked deposition from a halide, a carbonyl or RuO4 too far uphill, by about half of its enthalpy's mean size, so a lack of growth, or etching, may be false even where they agree.", "doubt": "The precursor's carbon has no sink in the model's main runs, so any that stays shuts the face, and limits the growth by assumption. A lack of deposition by the precursor alone, or a window's upper end, is therefore no sign that it's stable. In the other limit, if its carbon can also become graphite with no barrier, which may be too easy, the precursor alone first goes on depositing at 350 °C in rev-vdW-DF2. Only bare C atoms and chains become graphite, so any other fragments can jam the face, and delay that by over 100 K.", "rev-vdW-DF2": {"outcomes": {"50 °C": "no growth of CoAl, with solid Al2O3 favoured", "75 to 650 °C": "no growth of CoAl, with solid C favoured"}, "°C": [100, 150, 200, 250, 300, 350, 400], "Co in a cycle": [0, 0, 0, 0, 0, 0, 0], "Al in a cycle": [0, 0, 0, 0, 0, 0, 0], "Co from the precursor alone, with no sink for its carbon": [0, 0, 0, 0, 0, 0, 0], "Co from the precursor alone, if its residues can form solids, and its carbon graphite, with no barrier": [0, 0, 0, 0, 0, 0.34, 4.4], "C left in broken ligands by its first dose": [12, 12, 15, 22, 22, 22, 22], "at_400_°C_where_the_cycles_give_no_growth": {"left_on_each_nm2": {"CCHCHCC*": 4.4, "Al(C2H5)*": 2.6, "Co*": 0.29}, "most_limiting_step": "The face is still slowly filling with C, of which the doses remove less than they bring."}}, "r²SCAN+rVV10": {"outcomes": {"50 °C": "no growth of CoAl", "75 to 125 °C": "no growth of CoAl, with solid Al2O3 favoured", "150 to 475 °C": "no growth of CoAl, with solid C favoured", "500 to 650 °C": "no growth of CoAl, with solid C favoured; the co-reactant by itself, from the clean face, goes on depositing its own metal"}, "°C": [100, 150, 200, 250, 300, 350, 400], "Co in a cycle": [0, 0, 0, 0, 0, 0, 0], "Al in a cycle": [0, 0, 0, 0, 0.0051, 0, 0], "Co from the precursor alone, with no sink for its carbon": [0, 0, 0, 0, 0, 0, 0], "Co from the precursor alone, if its residues can form solids, and its carbon graphite, with no barrier": [0, 0, 0, 0, 0, 4.4, 4.5], "still_changing_in_the_last_cycle": "175 °C", "C left in broken ligands by its first dose": [12, 11, 12, 15, 22, 22, 22], "at_400_°C_where_the_cycles_give_no_growth": {"left_on_each_nm2": {"Al(C2H5)*": 4.7, "CCHCHCC*": 4.4}}}, "optB88-vdW": {"outcomes": {"50 to 650 °C": "no growth of CoAl, with solid C favoured"}, "°C": [100, 150, 200, 250, 300, 350, 400], "Co in a cycle": [0.0064, 0, 0, 0, 0, 0, 0], "Al in a cycle": [0, 0, 0, 0, 0, 0, 0], "Co from the precursor alone, with no sink for its carbon": [0.0071, 0, 0, 0, 0, 0, 0], "Co from the precursor alone, if its residues can form solids, and its carbon graphite, with no barrier": [0.0071, 0, 0, 0, 0, 0, 4.1], "still_changing_in_the_last_cycle": "125 °C", "C left in broken ligands by its first dose": [7.4, 7.3, 19, 22, 22, 22, 22], "at_400_°C_where_the_cycles_give_no_growth": {"left_on_each_nm2": {"Al(C2H5)*": 4.5, "CCHCHCC*": 4.4, "Co*": 0.36}, "most_limiting_step": "The face is still slowly filling with C, of which the doses remove less than they bring."}}, "RPBE": {"outcomes": {"50 to 650 °C": "no growth of CoAl, with solid C favoured"}, "°C": [100, 150, 200, 250, 300, 350, 400], "Co in a cycle": [0, 0, 0, 0, 0, 0, 0], "Al in a cycle": [0, 0, 0, 0, 0, 0, 0], "Co from the precursor alone, with no sink for its carbon": [0, 0.015, 0, 0, 0, 0, 0], "Co from the precursor alone, if its residues can form solids, and its carbon graphite, with no barrier": [0, 0.015, 0, 0, 0, 0.048, 0.54], "C left in broken ligands by its first dose": [0, 0.24, 8.0, 14, 14, 14, 14], "at_400_°C_where_the_cycles_give_no_growth": {"left_on_each_nm2": {"CCHCC*": 2.1, "CCC*": 1.9, "Co*": 1.7, "CCHCHCC*": 0.97}, "most_limiting_step": "Al(C2H5)* + H* → Al* + C2H6*, in the dose and purge of Al(C2H5)3. Its barrier on the bare face is 2.03 eV. Made ten times faster both ways, it raises the growth a few cycles later from 2.8e-08 to 2.8e-07, the most of 10 tried that pile up no residue. Over the last 20 of 200 more cycles the mean growth is 1.6e-07 with that haste, and 1.6e-08 without."}}, "rev-vdW-DF2, if every adsorbate crowds every other": {"50 to 650 °C": "no growth of CoAl, with solid C favoured"}}, "one_simulated_cycle": {"about": "Cycle 100 of rev-vdW-DF2's simulation at 400 °C, on each nm². Only the largest amounts are given.", "doses": [{"dose": "CoCp(CO)2", "gases_given_off_less_taken_up": {}, "left_after_its_purge": {"CCHCHCC*": 4.4, "Al(C2H5)*": 2.6, "Co*": 0.29}, "change_in_solids": {}}, {"dose": "Al(C2H5)3", "gases_given_off_less_taken_up": {}, "left_after_its_purge": {"CCHCHCC*": 4.4, "Al(C2H5)*": 2.6, "Co*": 0.29}, "change_in_solids": {}}], "atoms_still_piling_up_in_each_cycle": {"H": 0.0067}}, "simulated_window_up_to_400_°C": {"rev-vdW-DF2": "none", "r²SCAN+rVV10": "none", "optB88-vdW": "none", "RPBE": "none", "agreement": "No functional has one.", "rev-vdW-DF2, if every adsorbate crowds every other": "none"}}